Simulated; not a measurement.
{"property": "formation energy and charge levels of a defect in a 2D semiconductor or insulator", "host": "monolayer SnSe (puckered)", "formula": "SnSe", "defect": "an adatom of C", "symbol": "C_ad", "series": ["Adatoms on monolayer SnSe, with what is put in changing", "Monolayers with C as an adatom, with the host changing"], "method": "Plane-wave PAW DFT in our DFT code, on a free-standing monolayer that repeats only in its plane, with no symmetry and no vibrations. r²SCAN+rVV10 made 99 rough relaxations in a cell of 48 sites at one k-point, from different sites, remade bonds, random moves and net spins, and from the lowest neutral shapes among 120 relaxations in a learned potential. The search had no starts from the learned potential PET-MAD. In 3,051 other cases its starts gave a neutral form over 0.1 eV (4% of a typical gap) below the other first starts' in 1.0%, and such a form of another defect in 2.4%. That test covered only neutral states. r²SCAN+rVV10 relaxed the lowest few at each charge in the main cell of 100 sites at Γ, and HSE06, which has no dispersion here, relaxed the lowest few of those, and each charge's shape at the next. r²SCAN+rVV10 also tried HSE06's lowest. rev-vdW-DF2 relaxed only r²SCAN+rVV10's lowest, or failing that HSE06's. Each of these three functionals has its own lattice, which is held. Forces were brought under 0.025 eV/Å. The charges from −2 to +2 were tried. The screened hybrid is a single point on HSE06's structure. It is r²SCAN with a share of exact exchange that follows the sheet's calculated screening, from 7% at short range to 100% at long range. Spin–orbit coupling is only in the values that name it, which are single points with any moment along the normal. Each listed charge's lowest state in the main cell was tested by our DFT code's search for lower electronic states. A charged cell is corrected to a lone defect by our own form of the dielectric-slab correction (after Komsa and others, Phys. Rev. X 4, 031044), with r²SCAN+rVV10's static polarisabilities and the far atoms' potentials.", "lab_check_and_known_error": "This kind missed its lab check for levels, sites and ionisation energies, and passed it for the type of doping. The levels were measured by tunnelling in Mo and W dichalcogenides on substrates, while these sheets are free, and are themselves uncertain by 0.1 to 0.35 eV. With spin–orbit shifts added, HSE06's one-electron levels missed 21 measured depths by 0.30 eV on average (14% of the gap, against a mark of 10%), mostly by being shallower, and ordered 87% of clearly different pairs rightly. Its charge transition levels missed 12 by 0.29 eV (15%), the screened hybrid's by 0.27 (14%), and both ordered only 55% rightly. HSE06 had the measured type of doping in 24 of 26 cases, and the site, shape or spin in 10 of 14, some of them measured on thicker crystals, and two hosts' ionisation energies missed by 3% on average. Before doubtful measurements were set aside those were 25 of 29, 10 of 15 and, for three hosts, 6%. No formation energy was checked against a measurement. In r²SCAN+rVV10, and mostly in Mo and W dichalcogenides, a cell about twice as large moved formation energies and levels by 0.02 eV on average (under 1% of the mean energy or gap), though a shallow carrier's can move by 0.2. In that functional VASP repeated 49 formation energies to 0.02 eV on average (0.7% of their mean size), and 99 levels to under 0.01 eV (0.3% of the gap). In 59 cases from across this kind, a search with three times the starts found an HSE06 state that was over 0.1 eV lower (4% of a typical gap) at 10 of 195 charges, by up to 0.85 eV, though at none in a Mo or W dichalcogenide.", "definitions": "A defect counts as named while its guests stay near their sites and no other atom leaves its own by most of a bond. Other defects of the same atoms, such as swaps, weren't searched in full. Charge transition levels are thermodynamic, between the lowest shapes and spins found at each charge, and include the weakly screened energy of charging a sheet in vacuum. Of the band gaps, only the screened hybrid's and G₀W₀'s have that energy too, so a level just beyond another method's edge (a negative depth) can be inside a free sheet's gap. The screened hybrid's depths can be a few tenths of an eV too large, as its gap is mostly wider than G₀W₀'s and lacks spin–orbit coupling. A substrate or a dielectric would narrow the gap, and make donors and acceptors shallower. A carrier spreads over the cell if its mean weight on the outer half of the atoms is over 60% of that on all. A charge that is only such a carrier isn't counted, and a method that doesn't hold a charge has no value for its levels. A defect that is positive at mid-gap acts as a donor, and one that is negative as an acceptor, while a neutral one may still be a deep trap. There two charges are given where a level lies within 0.1 eV, and a neutral defect's spread carrier counts as given up. The screening length is 2π times the in-plane polarisability. One-electron levels are Kohn–Sham eigenvalues above that method's valence band, aligned by the far atoms with no charge correction. They're among the ten bands on either side of the last filled one, less those that spread over the cell. Without spin or spin–orbit coupling each holds two electrons. HSE06's solid reservoirs have r²SCAN+rVV10's cells, which are scaled to its own minimum unless they hold layers, chains or molecules. In a limit that is rich in one of the host's elements, the monolayer sets the other's, and no further compound is considered. A method in which the monolayer is unstable against its elements has no such limits. Heights count from the bent sheet, and nearest atoms are in Å from the defect's middle, with z along the normal. Moments are Hirshfeld's. A small v is a vacancy.", "notes": ["In HSE06 and r²SCAN+rVV10 neutral C_ad is metastable, since the same atoms are lower as another defect, which is described at the end. No barrier between them was calculated, and no other neutral value is of that form.", "C_ad(+2) fits the model of its charge poorly, so its correction is less sure.", "C_ad(0) is counted, in r²SCAN+rVV10 and the runs that start from it, with another shape. There: One C lies 0.50 Å beyond the sheet's outer plane of atoms, bridging two atoms, with 1 Se at 1.88 Å and 2 Sn at 2.14 and 2.20 Å. Of the host's atoms, these have drawn apart: Se–Sn from 2.81 to 3.52 Å. The sheet bends by 0.2 Å across the cell.", "C_ad(-2) fits the model of its charge poorly, so its correction is less sure.", "In HSE06 the charge +1 is stable over less than 0.15 eV, which is within the method's error."], "host_values": {"lattice_constants_Å": {"HSE06": [4.196, 4.51], "r²SCAN+rVV10": [4.168, 4.492], "rev-vdW-DF2": [4.267, 4.393]}, "bonds_in_HSE06_Å": {"Sn–Se": [2.69, 2.82]}, "band_gap_eV": {"HSE06": 1.6, "screened hybrid": 2.19, "r²SCAN+rVV10": 1.39, "rev-vdW-DF2": 1.01, "r²SCAN+rVV10 with spin–orbit coupling": 1.3, "G₀W₀ from r²SCAN, on HSE06's structure": 2.22}, "valence_band_from_the_vacuum_eV": {"HSE06": -4.77, "screened hybrid": -5.08, "r²SCAN+rVV10": -4.65, "rev-vdW-DF2": -4.53, "r²SCAN+rVV10 with spin–orbit coupling": -4.64}, "static_screening_length_in_r²SCAN+rVV10_Å": 116.7, "carriers_trapped_by_the_perfect_sheet": {"about": "In the same cells and methods, the sheet with no defect was searched for a pair of holes or of electrons that traps itself, from joined atoms and broken bonds, and in HSE06 for a single carrier, from a few distortions. A positive depth means that they are lower trapped than in the band, and a negative one that the state is metastable. No barrier to trapping was calculated, and none of this was checked against a measurement.", "states": [{"carriers": "two electrons", "structure_in_HSE06": "Of the host's atoms, these have drawn together: Se–Sn from 3.37 to 2.87 Å, Se–Sn from 3.37 to 2.95 Å and Sn–Sn from 4.20 to 3.13 Å. Of the host's atoms, these have drawn apart: Se–Sn from 2.82 to 3.43 Å (×2). The sheet bends by 0.4 Å across the cell.", "transition": "(0/-2)", "below_the_conduction_band_eV": {"HSE06": -0.22, "screened hybrid": 0.1, "r²SCAN+rVV10": -0.31}}]}, "formation_energy_eV_per_formula_unit": {"HSE06": -0.79, "r²SCAN+rVV10": -0.65, "rev-vdW-DF2": -0.69}}, "formation_energy_when_neutral_eV": {"caution": "Some of these results are doubtful; see the notes after them.", "from graphite": {"HSE06": 4.38, "r²SCAN+rVV10": 4.21, "rev-vdW-DF2": 4.15}, "notes_on_the_results": {"caution": ["At the charge 0, r²SCAN+rVV10 has another shape or spin than HSE06, and rev-vdW-DF2 starts from that. At the charge 0 the same atoms were 0.6 eV lower as another defect, in HSE06, which isn't counted. The defect bends or strains the whole cell, so its energies depend on the cell's size, and a substrate would change them."]}}, "energy_released_as_the_free_neutral_atom_joins_the_sheet_eV": {"HSE06": 3.31, "r²SCAN+rVV10": 3.5, "rev-vdW-DF2": 3.66}, "charge_with_the_Fermi_level_at_mid_gap": {"HSE06": "0 or -1", "screened hybrid": "0 or -1", "r²SCAN+rVV10": "0 or -1", "rev-vdW-DF2": "0"}, "charges_stable_within_the_gap": {"HSE06": [2, 1, 0, -1, -2], "screened hybrid": [2, 1, 0, -1, -2]}, "charge_transition_levels": [{"transition": "(+2/+1)", "caution": "Some of these results are doubtful; see the notes after them.", "from_the_vacuum_eV": {"HSE06": -4.62, "screened hybrid": -4.85, "r²SCAN+rVV10": -4.81, "rev-vdW-DF2": -4.69, "r²SCAN+rVV10 with spin–orbit coupling": -4.82}, "above_the_valence_band_eV": {"HSE06": 0.15, "screened hybrid": 0.24, "r²SCAN+rVV10": -0.16, "rev-vdW-DF2": -0.16, "r²SCAN+rVV10 with spin–orbit coupling": -0.17}, "below_the_conduction_band_eV": {"HSE06": 1.45, "screened hybrid": 1.95, "r²SCAN+rVV10": 1.54, "rev-vdW-DF2": 1.17, "r²SCAN+rVV10 with spin–orbit coupling": 1.48}, "notes_on_the_results": {"caution": ["At the charge +2 the same atoms were 0.5 eV lower as another defect, in r²SCAN+rVV10's rough search, which isn't counted."]}}, {"transition": "(+1/0)", "caution": "Some of these results are doubtful; see the notes after them.", "from_the_vacuum_eV": {"HSE06": -4.53, "screened hybrid": -4.59, "r²SCAN+rVV10": -4.58, "rev-vdW-DF2": -4.59, "r²SCAN+rVV10 with spin–orbit coupling": -4.59}, "above_the_valence_band_eV": {"HSE06": 0.24, "screened hybrid": 0.49, "r²SCAN+rVV10": 0.08, "rev-vdW-DF2": -0.06, "r²SCAN+rVV10 with spin–orbit coupling": 0.06}, "below_the_conduction_band_eV": {"HSE06": 1.36, "screened hybrid": 1.7, "r²SCAN+rVV10": 1.31, "rev-vdW-DF2": 1.07, "r²SCAN+rVV10 with spin–orbit coupling": 1.25}, "notes_on_the_results": {"caution": ["At the charge 0, r²SCAN+rVV10 has another shape or spin than HSE06, and rev-vdW-DF2 starts from that. At the charge 0 the same atoms were 0.6 eV lower as another defect, in HSE06, which isn't counted."]}}, {"transition": "(0/-1)", "caution": "Some of these results are doubtful; see the notes after them.", "from_the_vacuum_eV": {"HSE06": -3.88, "screened hybrid": -3.9, "r²SCAN+rVV10": -3.87, "rev-vdW-DF2": -3.8, "r²SCAN+rVV10 with spin–orbit coupling": -3.88}, "above_the_valence_band_eV": {"HSE06": 0.89, "screened hybrid": 1.18, "r²SCAN+rVV10": 0.78, "rev-vdW-DF2": 0.73, "r²SCAN+rVV10 with spin–orbit coupling": 0.77}, "below_the_conduction_band_eV": {"HSE06": 0.71, "screened hybrid": 1.01, "r²SCAN+rVV10": 0.61, "rev-vdW-DF2": 0.28, "r²SCAN+rVV10 with spin–orbit coupling": 0.53}, "notes_on_the_results": {"caution": ["At the charge 0, r²SCAN+rVV10 has another shape or spin than HSE06, and rev-vdW-DF2 starts from that. At the charge 0 the same atoms were 0.6 eV lower as another defect, in HSE06, which isn't counted."]}}, {"transition": "(-1/-2)", "from_the_vacuum_eV": {"HSE06": -3.48, "screened hybrid": -3.5, "r²SCAN+rVV10": -3.53, "rev-vdW-DF2": -3.7, "r²SCAN+rVV10 with spin–orbit coupling": -3.54}, "above_the_valence_band_eV": {"HSE06": 1.29, "screened hybrid": 1.58, "r²SCAN+rVV10": 1.13, "rev-vdW-DF2": 0.84, "r²SCAN+rVV10 with spin–orbit coupling": 1.1}, "below_the_conduction_band_eV": {"HSE06": 0.31, "screened hybrid": 0.61, "r²SCAN+rVV10": 0.26, "rev-vdW-DF2": 0.18, "r²SCAN+rVV10 with spin–orbit coupling": 0.2}}], "agreement_of_the_methods": "HSE06, r²SCAN+rVV10 and rev-vdW-DF2 agree on the sign of the formation energy from the elements, and span 0.23 eV, or 5% of the largest. HSE06, screened hybrid, r²SCAN+rVV10 and rev-vdW-DF2 agree on its charge at mid-gap, though a level lies close to there. From the vacuum, the 4 functionals' (+2/+1) levels span 0.23 eV, or 14% of HSE06's gap. From the vacuum, the 4 functionals' (+1/0) levels span 0.06 eV, or 4% of HSE06's gap. From the vacuum, the 4 functionals' (0/-1) levels span 0.10 eV, or 6% of HSE06's gap. From the vacuum, the 4 functionals' (-1/-2) levels span 0.22 eV, or 14% of HSE06's gap.", "states": [{"charge": 2, "method": "HSE06", "net_spin_μB": 0, "structure": "One C lies 0.48 Å beyond the sheet's outer plane of atoms, in a hollow, with 2 Se at 1.96 Å and 1 Sn at 2.13 Å. Of the host's atoms, these have drawn together: Se–Sn from 3.37 to 2.87 Å (×2). Of the host's atoms, these have drawn apart: Se–Sn from 2.82 to 3.65 Å and Se–Sn from 2.82 to 3.67 Å. The sheet bends by 0.2 Å across the cell.", "Bader_charges_e": ["C -0.76"], "one_electron_levels_in_the_gap_eV": {"HSE06": [], "r²SCAN+rVV10 with spin–orbit coupling": []}, "charge_correction_eV": 1.65, "nearest_atoms": ["C 0.00 0.00 1.71", "Se -1.64 0.85 1.03", "Se 1.63 0.86 1.03", "Sn 0.00 -1.92 0.80", "Sn -0.01 3.21 1.31", "Se 0.00 -1.34 -1.77", "Sn -2.01 0.62 -1.71", "Sn 2.00 0.61 -1.71", "Se 2.07 -3.44 1.14", "Se -2.08 -3.44 1.14"], "next_states_found": [{"higher_by_eV": {"HSE06": 0.24}, "net_spin_μB": 0, "structure": "One C lies 0.44 Å beyond the sheet's outer plane of atoms, bridging two atoms, with 1 Se at 1.90 Å and 2 Sn at 2.17 and 2.21 Å. Of the host's atoms, these have drawn together: Se–Sn from 3.37 to 2.75 Å and Se–Sn from 3.37 to 2.89 Å. Of the host's atoms, these have drawn apart: Se–Sn from 2.82 to 3.73 Å. The sheet bends by 0.5 Å across the cell."}, {"higher_by_eV": {"HSE06": 0.68}, "net_spin_μB": 0, "structure": "One C lies 0.59 Å beyond the sheet's outer plane of atoms, with 1 Se at 1.81 Å and 2 Sn at 2.16 and 2.30 Å. Of the host's atoms, these have drawn together: Se–Sn from 3.37 to 2.73 Å, Se–Sn from 3.37 to 2.88 Å, Se–Sn from 3.37 to 2.89 Å, Se–Sn from 3.37 to 2.94 Å and Se–Sn from 3.37 to 2.95 Å. Of the host's atoms, these have drawn apart: Se–Sn from 2.82 to 3.30 Å (×2), Se–Sn from 2.82 to 3.38 Å and Se–Sn from 2.82 to 3.72 Å. The sheet bends by 0.4 Å across the cell."}]}, {"charge": 1, "method": "HSE06", "net_spin_μB": 1, "structure": "One C lies 0.24 Å beyond the sheet's outer plane of atoms, with 1 Se at 1.87 Å and 2 Sn at 2.16 and 2.24 Å. Of the host's atoms, these have drawn together: Se–Sn from 3.37 to 2.74 Å, Se–Sn from 3.37 to 2.86 Å, Se–Sn from 3.37 to 2.87 Å, Se–Sn from 3.37 to 2.91 Å and Se–Sn from 3.37 to 2.92 Å, among others. Of the host's atoms, these have drawn apart: Se–Sn from 2.82 to 3.38 Å, Se–Sn from 2.82 to 3.51 Å and Se–Sn from 2.82 to 3.59 Å. The sheet bends by 0.2 Å across the cell.", "largest_moments_μB": ["C 0.59", "Sn 0.13", "Se 0.07", "Sn 0.05"], "Bader_charges_e": ["C -0.93"], "one_electron_levels_in_the_gap_eV": {"HSE06": ["1.45: up, empty, 52% on Sn, 41% on Se, 7% on C", "1.02: down, empty, 41% on C, 37% on Sn, 22% on Se", "1.50: down, empty, 54% on Sn, 40% on Se, 6% on C"], "r²SCAN+rVV10 with spin–orbit coupling": ["0.61: empty", "0.93: empty", "1.02: empty"]}, "charge_correction_eV": 0.46, "nearest_atoms": ["C 0.00 0.00 1.59", "Se -1.74 0.19 0.94", "Sn 0.79 -1.87 0.86", "Sn 0.97 2.01 1.80", "Se 3.21 0.62 1.12", "Sn -1.12 0.58 -1.74", "Se 0.60 2.54 -0.90", "Se 0.90 -1.39 -1.67", "Se -1.15 -3.63 1.15", "Sn -3.50 -2.09 1.35"], "next_states_found": [{"higher_by_eV": {"HSE06": 0.01}, "net_spin_μB": 1, "structure": "One C lies 0.32 Å beyond the sheet's outer plane of atoms, with 1 Se at 1.85 Å and 2 Sn at 2.18 and 2.28 Å. Of the host's atoms, these have drawn apart: Se–Sn from 2.82 to 3.48 Å. The sheet bends by 0.2 Å across the cell."}, {"higher_by_eV": {"HSE06": 0.74}, "net_spin_μB": 1, "structure": "One C lies 0.62 Å beyond the sheet's outer plane of atoms, in a hollow, with 2 Se at 1.95 and 1.99 Å and 1 Sn at 2.12 Å. Of the host's atoms, these have drawn together: Se–Sn from 3.37 to 2.87 Å. Of the host's atoms, these have drawn apart: Se–Sn from 2.82 to 3.35 Å and Se–Sn from 2.82 to 3.63 Å."}]}, {"charge": 0, "method": "HSE06", "net_spin_μB": 0, "structure": "One C lies 0.49 Å beyond the sheet's outer plane of atoms, in a hollow, with 1 Se at 1.89 Å and 2 Sn at 2.11 and 2.17 Å. Of the host's atoms, these have drawn together: Se–Sn from 3.37 to 2.71 Å, Se–Sn from 3.37 to 2.81 Å, Se–Sn from 3.37 to 2.82 Å, Se–Sn from 3.37 to 2.87 Å (×3) and Se–Sn from 3.37 to 2.91 Å, among others. Of the host's atoms, these have drawn apart: Se–Sn from 2.82 to 3.30 Å, Se–Sn from 2.82 to 3.51 Å and Se–Sn from 2.82 to 3.69 Å. The sheet bends by 0.2 Å across the cell.", "Bader_charges_e": ["C -1.10"], "one_electron_levels_in_the_gap_eV": {"HSE06": [], "r²SCAN+rVV10 with spin–orbit coupling": ["0.06 (×2): filled", "1.14 (×2): empty"]}, "nearest_atoms": ["C 0.00 0.00 1.78", "Se -1.59 0.21 0.78", "Sn 0.90 -1.71 0.92", "Sn 0.98 1.93 1.82", "Se 3.32 0.68 1.14", "Se -1.01 -3.57 1.09", "Se 0.70 2.55 -0.97", "Sn -3.28 -1.96 1.34", "Se 1.03 -1.32 -1.68", "Sn -0.94 0.62 -1.92"], "next_states_found": [{"higher_by_eV": {"HSE06": 0.0}, "net_spin_μB": 0, "structure": "One C lies 0.52 Å beyond the sheet's outer plane of atoms, bridging two atoms, with 1 Se at 1.88 Å and 2 Sn at 2.12 and 2.19 Å. Of the host's atoms, these have drawn apart: Se–Sn from 2.82 to 3.63 Å. The sheet bends by 0.2 Å across the cell."}, {"higher_by_eV": {"HSE06": 0.21}, "net_spin_μB": 2, "structure": "One C lies 0.28 Å beyond the sheet's outer plane of atoms, with 1 Se at 1.84 Å and 2 Sn at 2.26 Å. Of the host's atoms, these have drawn apart: Se–Sn from 2.82 to 3.28 Å and Se–Sn from 2.82 to 3.29 Å. The sheet bends by 0.2 Å across the cell."}]}, {"charge": -1, "method": "HSE06", "net_spin_μB": 1, "structure": "One C lies 0.26 Å beyond the sheet's outer plane of atoms, with 1 Se at 1.86 Å and 2 Sn at 2.20 Å. Of the host's atoms, these have drawn together: Se–Sn from 3.37 to 2.91 Å (×2). Of the host's atoms, these have drawn apart: Se–Sn from 2.82 to 3.49 Å (×2). The sheet bends by 0.3 Å across the cell.", "largest_moments_μB": ["C 0.58", "Sn 0.12", "Se 0.06"], "Bader_charges_e": ["C -1.03"], "one_electron_levels_in_the_gap_eV": {"HSE06": ["0.11: up, filled, 45% on Sn, 38% on Se, 17% on C", "0.20: down, filled, 46% on Sn, 35% on Se, 18% on C", "1.30: down, empty, 42% on Sn, 35% on C, 23% on Se"], "r²SCAN+rVV10 with spin–orbit coupling": ["0.14: filled", "0.23: filled", "0.94: empty"]}, "charge_correction_eV": 0.43, "nearest_atoms": ["C 0.00 0.00 1.94", "Se 0.00 1.68 1.12", "Sn -1.86 -1.17 2.01", "Sn 1.86 -1.17 2.01", "Se 0.00 -3.32 1.66", "Sn 0.00 0.76 -1.46", "Se -2.06 -0.91 -0.74", "Se 2.06 -0.91 -0.73", "Sn -2.29 3.45 1.57", "Sn 2.29 3.45 1.57"], "next_states_found": [{"higher_by_eV": {"HSE06": 0.08}, "net_spin_μB": 1, "structure": "One C lies 0.50 Å beyond the sheet's outer plane of atoms, with 1 Se at 1.86 Å and 2 Sn at 2.17 Å. Of the host's atoms, these have drawn apart: Se–Sn from 2.82 to 3.47 Å (×2). The sheet bends by 0.2 Å across the cell."}, {"higher_by_eV": {"HSE06": 0.23}, "net_spin_μB": 1, "structure": "One C lies 0.46 Å beyond the sheet's outer plane of atoms, with 1 Se at 1.86 Å and 2 Sn at 2.17 Å. Of the host's atoms, these have drawn together: Se–Sn from 3.37 to 2.73 Å, Se–Sn from 3.37 to 2.83 Å, Se–Sn from 3.37 to 2.84 Å, Se–Sn from 3.37 to 2.89 Å and Se–Sn from 3.37 to 2.90 Å (×2), among others. Of the host's atoms, these have drawn apart: Se–Sn from 2.82 to 3.30 Å (×2), Se–Sn from 2.82 to 3.35 Å, Se–Sn from 2.82 to 3.47 Å and Se–Sn from 2.82 to 3.65 Å. The sheet bends by 0.2 Å across the cell."}]}, {"charge": -2, "method": "HSE06", "net_spin_μB": 0, "structure": "One C lies 0.48 Å beyond the sheet's outer plane of atoms, in a hollow, with 1 Se at 1.86 Å and 2 Sn at 2.13 Å. Of the host's atoms, these have drawn together: Se–Sn from 3.37 to 2.91 Å (×2). Of the host's atoms, these have drawn apart: Se–Sn from 2.82 to 3.61 Å and Se–Sn from 2.82 to 3.62 Å. The sheet bends by 0.3 Å across the cell.", "Bader_charges_e": ["C -1.27"], "one_electron_levels_in_the_gap_eV": {"HSE06": ["0.18: filled, 36% on Sn, 35% on Se, 29% on C", "0.36: filled, 48% on Sn, 33% on Se, 19% on C"], "r²SCAN+rVV10 with spin–orbit coupling": ["0.20 (×2): filled", "0.39 (×2): filled"]}, "charge_correction_eV": 1.8, "nearest_atoms": ["C 0.00 0.00 2.13", "Se 0.00 1.49 1.02", "Sn 1.77 -1.19 2.06", "Sn -1.77 -1.19 2.06", "Se 0.00 -3.56 1.71", "Se -2.02 -1.06 -0.80", "Se 2.01 -1.06 -0.80", "Sn 0.00 0.58 -1.60", "Sn 2.15 3.26 1.56", "Sn -2.16 3.25 1.56"], "next_states_found": [{"higher_by_eV": {"HSE06": 0.11}, "net_spin_μB": 0, "structure": "One C lies 0.44 Å beyond the sheet's outer plane of atoms, bridging two atoms, with 1 Se at 1.86 Å and 2 Sn at 2.11 and 2.15 Å. Of the host's atoms, these have drawn together: Se–Sn from 3.37 to 2.73 Å, Se–Sn from 3.37 to 2.80 Å, Se–Sn from 3.37 to 2.81 Å, Se–Sn from 3.37 to 2.87 Å (×2) and Se–Sn from 3.37 to 2.88 Å (×2), among others. Of the host's atoms, these have drawn apart: Se–Sn from 2.82 to 3.33 Å (×2), Se–Sn from 2.82 to 3.34 Å, Se–Sn from 2.82 to 3.48 Å, Se–Sn from 2.82 to 3.55 Å and Se–Sn from 2.82 to 3.63 Å. The sheet bends by 0.4 Å across the cell."}]}], "lowest_neutral_shapes_of_the_search": [{"method": "r²SCAN+rVV10, roughly, in the small cell", "above_the_lowest_eV": 0.0, "net_spin_μB": 0, "structure": "One C lies 0.53 Å beyond the sheet's outer plane of atoms, bridging two atoms, with 1 Se at 1.88 Å and 2 Sn at 2.14 and 2.20 Å. Of the host's atoms, these have drawn together: Se–Sn from 3.36 to 2.96 Å. Of the host's atoms, these have drawn apart: Se–Sn from 2.81 to 3.55 Å."}, {"method": "r²SCAN+rVV10, roughly, in the small cell", "above_the_lowest_eV": 0.18, "net_spin_μB": 0, "structure": "One C lies 0.52 Å beyond the sheet's outer plane of atoms, in a hollow, with 1 Se at 1.89 Å and 2 Sn at 2.13 and 2.17 Å. Of the host's atoms, these have drawn together: Se–Sn from 3.36 to 2.87 Å. Of the host's atoms, these have drawn apart: Se–Sn from 2.81 to 3.27 Å."}, {"method": "r²SCAN+rVV10, roughly, in the small cell", "above_the_lowest_eV": 1.15, "net_spin_μB": 0, "structure": "One C lies 0.49 Å beyond the sheet's outer plane of atoms, in a hollow, with 2 Se at 1.97 and 2.13 Å and 2 Sn at 2.22 and 2.50 Å. Of the host's atoms, these have drawn together: Se–Sn from 3.36 to 2.91 Å, Se–Sn from 3.36 to 2.92 Å and Se–Sn from 3.36 to 2.94 Å. Of the host's atoms, these have drawn apart: Se–Sn from 2.81 to 3.49 Å."}], "the_same_neutral_atoms_as_another_defect": {"lower_by_eV": {"HSE06": 0.55, "r²SCAN+rVV10": 0.58}, "method": "HSE06", "net_spin_μB": 0, "structure": "One Se lies 0.88 Å outwards and 1.00 Å sideways from a site of Se, with 1 C at 1.90 Å and 2 Sn at 2.65 and 3.05 Å. From it, that site's other neighbours are 3 Sn at 3.24, 3.45 and 3.59 Å. One C lies 0.44 Å inwards and 0.43 Å sideways from a site of Se, with 1 Se at 1.90 Å and 3 Sn at 2.23, 2.28 and 2.34 Å. Around a taken site of Se, Sn–Sn has closed from 4.20 to 3.58 Å and Sn–Sn has closed from 4.20 to 3.68 Å. The sheet bends by 0.2 Å across the cell."}, "run_times": ["r²SCAN+rVV10 single point in our DFT code (48 atoms): 23 s on 4 vCPUs (AMD EPYC).", "r²SCAN+rVV10 rough relaxations of the search, up to eight in turn, in our DFT code, 19 runs (49 atoms): 175 to 1,600 s each on 4 vCPUs (AMD EPYC 9755).", "relaxations with a learned potential, and not DFT (49 atoms): 12 s on one shared H100.", "r²SCAN+rVV10 single point in our DFT code, 7 runs (100 to 101 atoms): 43 to 239 s each on 16 vCPUs (AMD EPYC, AMD EPYC 9755, Intel Xeon 6975P-C).", "r²SCAN+rVV10 relaxation in our DFT code, 16 runs (101 atoms): 212 to 700 s each on 16 vCPUs (AMD EPYC 9755).", "HSE06 single point in our DFT code (100 atoms): 12 s on one H200.", "HSE06 relaxation in our DFT code, 20 runs (101 atoms): 13 to 47 s each on one H100.", "r²SCAN+rVV10 search for a lower electronic state in our DFT code, 8 runs (101 atoms): 322 to 512 s each on 16 vCPUs (AMD EPYC 9755).", "HSE06 search for a lower electronic state in our DFT code, 9 runs (101 atoms): 35 to 51 s each on one H100.", "screened hybrid single point in our DFT code (100 atoms): 36 s on one H200.", "screened hybrid single point with a search for a lower electronic state in our DFT code, 5 runs (101 atoms): 50 to 116 s each on one H100.", "rev-vdW-DF2 single point in our DFT code (100 atoms): 33 s on 16 vCPUs (AMD EPYC).", "rev-vdW-DF2 relaxation with a search for a lower electronic state in our DFT code, 5 runs (101 atoms): 203 to 459 s each on 16 vCPUs (AMD EPYC 9755).", "r²SCAN+rVV10 spin–orbit single point in our DFT code (100 atoms): 15 s on one H200.", "r²SCAN+rVV10 spin–orbit single point with a search for a lower electronic state in our DFT code, 5 runs (101 atoms): 14 to 43 s each on one H100."]}